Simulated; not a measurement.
{"formula": "Bi2Te3", "space_group": "R3m", "property": "refractive index and optical absorption", "method": {"name": "r²SCAN+rVV10 by independent particles, moved to HSE06's gap, without excitons, local fields, phonons or spin–orbit coupling", "program": "dft", "known_error": "In our test on PbTe, whose gap spin–orbit coupling nearly closes, this method falsely made it a solar cell of 28% efficiency."}, "notes": ["The onsets share the error of HSE06's gap. In our tests on 56 compounds of Tl, Pb or Bi, HSE06 without spin–orbit coupling missed the measured gap by 0.5 eV on average, and was usually too wide.", "The remaining notes are on the crystal's structure and ground state.", "The ground state's two gaps alone don't show whether spin–orbit coupling has inverted the bands.", "Without spin–orbit coupling, the gap in r²SCAN+rVV10 of a compound of Pb, Bi or Po can be far wider than the real one, as it is in PbTe and Bi₂Te₃.", "With spin–orbit coupling a gap in r²SCAN+rVV10 is usually too narrow, unless the bands are inverted, so it needn't be nearer the real one than the gap without."], "caution": "Some of these results are doubtful; see the notes after them.", "values": {"refractive_index_at_long_wavelengths": 4.52, "electronic_permittivity": 20.4, "refractive_index_at_589_nm": 6.55, "refractive_index_at_589_nm_by_polarisation": {"across c": 6.49, "along c": 6.78}, "birefringence_at_long_wavelengths": 0.068, "birefringence_at_589_nm": 0.295, "abbe_number": null, "onset_of_direct_absorption_at_1_per_μm_eV": 1.22, "onset_above_band_gap_eV": 0.49, "onset_of_direct_absorption_at_10_per_μm_eV": 1.64, "direct_absorption_at_589_nm_per_μm": 60, "efficiency_of_an_ideal_solar_cell_0.5_μm_thick_by_direct_absorption_percent": 17.6}, "measured": ["Measured on Bi2Te3 (R-3m): electronic permittivity 50 (single crystal, along c, infrared optics).", "Measured on Bi2Te3 (phase not stated): electronic permittivity 85 (in the basal plane, 15 K, infrared reflectance).", "Measured on Bi2Te3 (R-3m): electronic permittivity 85 (single crystal, in the basal plane, infrared optics).", "Measured on Bi2Te3 (R-3m): refractive index 9.2.", "Measured on Bi2Te3 (phase not stated): refractive index 9.2 (single crystal, in the basal plane, over 8-14 um wavelength).", "Measured on Bi2Te3 (R-3m): refractive index 9 (at 15000 nm).", "Measured on Bi2Te3 (phase not stated): refractive index 9.2 (mean over infrared transmission region).", "Measured on Bi2Te3 (R-3m): refractive index 9.2 (single crystal, at 11000 nm, 118 K, infrared)."], "structure": {"cell": {"a": 4.371, "c": 32.135}, "sites": [["Bi", "3a", 0, 0, 0], ["Bi", "3a", 0, 0, 0.13], ["Te", "3a", 0, 0, 0.2799], ["Te", "3a", 0, 0, 0.5169], ["Te", "3a", 0, 0, 0.7318]], "relaxed_in": "r²SCAN+rVV10", "starting_structure": "a calculated one from the Alexandria database"}, "ground_state": {"method": "r²SCAN+rVV10", "program": "dft", "energy_above_hull_meV_per_atom": 10, "magnetic_order": "none"}, "notes_on_the_results": {"notes": ["Spin–orbit coupling takes much of r²SCAN's gap, so this spectrum, which lacks it, may be far from the real one.", "Every transition is moved up by 0.14 eV, which makes the least direct gap 0.72 eV, as in HSE06. That is also its band gap.", "The transition across r²SCAN+rVV10's least direct gap, at Γ, is weak: its Kane energy 2|p|²/m is 0.89 eV, as a mean over polarisations (0.00 across c and 2.7 along c). The first transition at that point whose mean Kane energy is 1 eV or more lies 0.72 eV higher.", "Direct absorption that is under 1 per μm, but can still matter in a thick piece, begins at the least direct gap of 0.72 eV.", "The polarisations' onsets lie close together: their spread, from where one reaches 1 per μm to where all do, is 0.07 eV.", "Up to 8 eV, the mean ε₂, smoothed, has a peak of 52 at 2.4 eV.", "Light of 589 nm lies above the direct gap, so the index there is the real part of a complex one, which we haven't tested and which can change fast with the wavelength. The mean index doesn't rise from 656 nm to 486, where it is 6.60 and 4.77, so it has no Abbe number.", "Sunlight (AM1.5G) offers 59.4 mA/cm² above the band gap of 0.72 eV, of which a film 500 nm thick on a mirror, with no reflection at its front, absorbs 43.8. With only the radiative loss of a perfect absorber with that gap, a film's efficiency would be 17.6%.", "Local fields would lower the index and the absorption most for light polarised perpendicular to its layers. In our tests on four layered semiconductors, that index less the one within the layers was 0.2 to 0.6 too high, so a large birefringence may be half the real one, and a small one many times too small or of the wrong sign. With Bi, spin–orbit coupling could lower the edge by as much as 1.2 eV. If p, d or f levels of Bi and Te form a band edge, spin–orbit coupling mixes them, which can brighten a weak or forbidden transition, though not one that parity forbids.", "The remaining notes are on the crystal's structure and ground state.", "The crystal lies 10 meV per atom above another structure of this formula, a measured one (COD 9012064) in space group R-3m."]}, "run_times": {"this_property": ["HSE06 single point with band energies (5 atoms, 100 k-points, bands at 3 k-points): 59 s on 16 vCPUs (Intel Xeon).", "r²SCAN+rVV10 single point with independent-particle optics, 2 runs (5 atoms, 242 k-points): 48 s (1 k-point for the optics, 10 empty bands) and 9.3 min (31 empty bands) on 4 vCPUs (Intel Xeon).", "Together these used 56 vCPU-minutes."]}}